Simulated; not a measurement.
{"material": "amorphous SiO₂/largely crystalline HfO₂ with an oxide layer of 75% C and 25% Ag", "family": "dipole layers between amorphous silica and largely crystalline hafnia", "design": {"dopant": "C", "codopant": "Ag", "share": 25}, "added_cations_1e14_per_cm2": {"Ag": 1.81, "C": 5.44}, "method": "Learned potentials made this structure. NEP89 quenched the two films, and PET-MAD relaxed them, and then, with every mass set to 25 u, melted the middle of the stack at 5000 K, held it at 3200 K for 4.5 ps, cooled it to 1400 K in 9 ps and then to 100 K, and relaxed it. r²SCAN at 500 eV (PAW, Γ point, dipole correction) then relaxed it for up to 12 steps, towards 0.12 eV/Å. Atoms tagged 0 stayed where the potentials put them, and those tagged 2 moved as one body. The undoped stacks' and crystalline oxides' values were calculated beforehand in the DFT code, with the same PAW files. A threshold shift is the vacuum step of a blank, which is the same stack with a layer of HfO₂, less this stack's. In trials with C alone, no chain of bonds joined the silica to the hafnia in 12 of 16 cells. The shift of such a cell is that of two separate faces with the oxide between them, and not of a bonded gate stack. About half of the carbon was free CO₂.", "check_against_measurements": "This method missed its check: for six elements, differences between mean shifts were 0.32 V off, where 0.25 was allowed and predicting no change gives 0.44. That supports a large change's direction, and not its size. The other quantities are unchecked. No measured shift was compared for Ag. No measured shift was compared for C.", "limits": "There is no silicon channel, gate metal or fixed charge, and the layer was put at the interface by hand. The potentials have no explicit long-range electrostatics. PET-MAD's energies favour large dipoles more than r²SCAN's do, so it probably exaggerates differences between layers. The slab's free faces can set its gap. The melt's height is fixed by an assumed volume for each oxide, which the added thickness mostly repeats.", "note": "This is one small glass. Its step scatters from glass to glass by 0.6 to 1.2 V, depending on the layer, so only the mean of many is a prediction. A state's shares are as the DFT code divides it among the atoms, and another division would give other shares.", "zero_of_the_shifts": "The blank only adds HfO₂ to HfO₂, which should shift nothing, yet its vacuum step lies 0.26 ± 0.05 V from that of the stack with no layer, for an unknown cause. So the zero of these shifts is unsure by about that much, and those from the blank were mostly more negative than the measured ones.", "threshold_shift_of_all_cells_V": {"mean": -0.97, "standard_error": 0.121, "cells": 117, "mean_from_the_stack_with_no_layer": -0.696}, "r2SCAN": {"vacuum_step_hafnia_less_silica_eV": -0.757, "slab_gap_eV": 3.69, "highest_filled_state_shares": {"O": 0.5, "Si": 0.0, "Hf": 0.02, "C": 0.01, "Ag": 0.46}, "lowest_empty_state_shares": {"O": 0.47, "Si": 0.04, "Hf": 0.05, "C": 0.04, "Ag": 0.4}, "threshold_shift_V": -1.02, "largest_force_left_eV_per_angstrom": 0.503, "dopants": {"Ag": {"effective_coordination_number": 2.81, "oxygen_bond_angstrom": 2.28, "share_of_its_oxygens_on_Si": 0.17, "share_of_its_oxygens_on_Hf": 0.5}, "C": {"effective_coordination_number": 2.32, "oxygen_bond_angstrom": 1.2, "share_of_its_oxygens_on_Si": 0.0, "share_of_its_oxygens_on_Hf": 0.36}}, "Si_O_Si_bridges": 47, "oxygens_on_one_Si": 2, "O_O_bonds": 0}, "structure_from_the_learned_potentials": {"cell_angstrom": [10.5, 10.5, 30.0], "elements": "O O Si O Si Si Si O O O O Si O O O O O O O Si O Si O Si O Si Si O O Si O Si O O O O O Si O O Si O Si Si O O Si O O O O Si Si O O O Si O Si O O O O O O O O Si O Si Si O O O O O Hf O O Hf Hf Hf O O Hf O O O O O Hf O O Hf Hf Hf Hf O O O O O Hf O Hf O O O Hf O O O O O O O Hf Hf Hf Hf Hf O Hf Hf O O O O O O Hf O O Hf O O O Hf O O Hf O O O C O Ag O C O C O O C O C Ag O O O O O C O O", "tags": "101011100100100101101010100100100100001110111010000001001110011101100010112121111111211222211212121111211221211222221111112121111111211112211111111111111111111111111", "positions_angstrom": [[3.678, 1.617, 10.054], [4.858, 1.587, 7.598], [5.011, 6.905, 9.514], [4.294, 5.002, 6.676], [0.111, 2.8, 11.776], [3.195, 2.04, 11.545], [2.851, 7.192, 14.113], [9.667, 4.363, 6.081], [8.791, 8.791, 8.224], [1.572, 2.13, 11.585], [9.619, 6.216, 7.744], [8.195, 3.984, 6.702], [4.342, 5.933, 10.651], [8.882, 0.385, 5.129], [7.023, 5.058, 6.345], [10.071, 3.535, 10.404], [2.601, 3.229, 5.865], [3.665, 0.786, 12.498], [7.672, 2.517, 10.5], [2.325, 1.642, 5.966], [1.377, 6.458, 13.899], [7.65, 1.052, 5.975], [3.06, 8.644, 13.309], [9.894, 7.629, 8.48], [5.517, 9.28, 12.724], [5.708, 5.776, 6.933], [1.197, 8.036, 6.205], [9.824, 6.259, 12.346], [0.794, 8.129, 7.802], [0.125, 5.529, 6.65], [5.719, 8.202, 10.253], [8.999, 10.402, 8.23], [2.305, 1.253, 7.569], [3.83, 6.042, 13.275], [0.942, 1.291, 5.223], [7.701, 0.554, 7.527], [5.988, 5.991, 8.521], [3.509, 1.893, 8.475], [7.338, 10.356, 11.265], [7.689, 7.721, 11.761], [3.507, 5.2, 11.853], [0.524, 9.231, 5.352], [6.567, 8.902, 11.496], [4.104, 9.942, 13.355], [0.243, 3.944, 12.956], [8.339, 3.732, 8.298], [0.706, 5.521, 12.727], [3.242, 3.494, 8.485], [4.696, 9.592, 7.041], [5.389, 7.23, 6.272], [7.774, 2.646, 5.922], [4.857, 0.524, 6.34], [4.173, 8.086, 6.949], [8.115, 5.269, 10.549], [3.883, 7.493, 8.443], [3.593, 0.827, 5.356], [8.526, 3.808, 9.909], [3.166, 7.428, 15.669], [8.79, 6.649, 11.172], [1.544, 5.079, 7.31], [6.196, 0.616, 5.442], [2.982, 9.669, 9.968], [3.793, 3.558, 11.942], [9.726, 7.34, 10.048], [0.556, 6.672, 5.584], [9.253, 0.507, 9.696], [1.906, 5.371, 11.617], [10.387, 0.167, 5.709], [2.803, 8.039, 6.088], [2.924, 4.26, 7.08], [8.382, 1.085, 10.939], [10.269, 0.291, 7.32], [5.103, 2.617, 21.568], [5.075, 9.501, 21.692], [6.166, 4.338, 23.047], [10.284, 9.326, 12.81], [1.891, 6.084, 24.024], [5.106, 6.071, 21.578], [10.149, 2.306, 20.02], [1.491, 6.384, 20.245], [5.193, 2.744, 19.347], [3.679, 7.645, 17.898], [8.089, 2.376, 16.181], [3.534, 3.852, 20.048], [9.576, 0.836, 23.802], [7.539, 2.622, 20.382], [8.561, 0.849, 22.045], [6.164, 0.838, 23.054], [8.362, 2.586, 24.148], [3.221, 7.836, 23.985], [7.054, 6.09, 22.429], [6.284, 4.312, 18.845], [4.479, 1.828, 17.694], [1.891, 9.582, 24.027], [4.12, 7.796, 22.117], [7.055, 2.587, 22.429], [1.676, 2.817, 20.258], [8.36, 6.08, 24.144], [9.431, 4.28, 18.098], [7.779, 8.076, 18.47], [2.476, 0.921, 20.426], [3.007, 7.879, 20.087], [9.578, 4.336, 23.789], [5.348, 7.777, 19.245], [6.227, 9.713, 18.899], [3.217, 0.834, 23.975], [0.14, 2.578, 23.085], [6.043, 3.398, 15.82], [7.054, 9.588, 22.432], [8.562, 4.314, 22.073], [2.618, 6.039, 22.071], [8.36, 9.582, 24.154], [0.139, 6.084, 23.088], [0.138, 9.582, 23.097], [6.164, 7.838, 23.056], [0.851, 4.331, 24.861], [4.141, 4.355, 22.152], [4.13, 0.745, 21.982], [0.25, 5.508, 17.389], [9.009, 4.144, 20.012], [6.58, 6.308, 18.485], [7.796, 6.058, 20.337], [9.576, 7.836, 23.797], [9.072, 7.986, 20.029], [3.219, 4.338, 23.973], [8.55, 7.822, 22.054], [2.466, 9.624, 18.108], [2.628, 9.542, 22.105], [2.06, 1.857, 16.268], [10.187, 9.898, 19.635], [3.525, 0.395, 16.802], [7.603, 9.58, 20.506], [0.851, 0.836, 24.871], [8.752, 0.845, 19.929], [7.606, 6.061, 16.635], [0.598, 9.974, 14.882], [0.59, 4.562, 20.544], [1.89, 2.583, 24.022], [0.85, 7.83, 24.869], [0.576, 7.984, 20.895], [1.716, 9.578, 20.06], [2.051, 6.286, 18.24], [4.208, 10.434, 14.903], [2.584, 2.762, 22.153], [8.413, 6.818, 15.96], [9.498, 1.603, 12.058], [5.336, 5.791, 15.166], [4.944, 6.267, 17.295], [0.185, 9.645, 13.848], [4.919, 9.417, 17.306], [6.617, 3.38, 13.13], [7.587, 0.565, 18.372], [1.251, 3.941, 16.384], [2.31, 8.824, 10.382], [10.179, 6.565, 19.064], [1.679, 2.869, 16.941], [6.089, 8.626, 15.503], [1.72, 2.828, 18.226], [6.679, 2.229, 13.206], [6.564, 4.541, 13.094], [8.036, 7.713, 15.185], [9.705, 6.566, 16.069], [7.071, 2.888, 16.02], [5.269, 0.706, 19.944], [1.654, 7.977, 10.815]]}, "structure_after_r2SCAN": {"cell_angstrom": [10.5, 10.5, 30.0], "elements": "O O Si O Si Si Si O O O O Si O O O O O O O Si O Si O Si O Si Si O O Si O Si O O O O O Si O O Si O Si Si O O Si O O O O Si Si O O O Si O Si O O O O O O O O Si O Si Si O O O O O Hf O O Hf Hf Hf O O Hf O O O O O Hf O O Hf Hf Hf Hf O O O O O Hf O Hf O O O Hf O O O O O O O Hf Hf Hf Hf Hf O Hf Hf O O O O O O Hf O O Hf O O O Hf O O Hf O O O C O Ag O C O C O O C O C Ag O O O O O C O O", "tags": "101011100100100101101010100100100100001110111010000001001110011101100010112121111111211222211212121111211221211222221111112121111111211112211111111111111111111111111", "positions_angstrom": [[3.666, 1.471, 9.998], [4.858, 1.587, 7.598], [4.977, 6.831, 9.492], [4.294, 5.002, 6.676], [0.095, 2.633, 11.765], [3.159, 1.821, 11.493], [3.007, 6.915, 13.895], [9.667, 4.363, 6.081], [8.791, 8.791, 8.224], [1.541, 1.94, 11.549], [9.619, 6.216, 7.744], [8.195, 3.984, 6.702], [4.306, 5.746, 10.503], [8.882, 0.385, 5.129], [7.023, 5.058, 6.345], [10.062, 3.384, 10.396], [2.601, 3.229, 5.865], [3.629, 0.514, 12.351], [7.649, 2.433, 10.487], [2.325, 1.642, 5.966], [1.519, 6.207, 13.78], [7.65, 1.052, 5.975], [3.124, 8.366, 13.095], [9.894, 7.629, 8.48], [5.587, 9.081, 12.622], [5.708, 5.776, 6.933], [1.197, 8.036, 6.205], [9.914, 6.113, 12.269], [0.794, 8.129, 7.802], [0.125, 5.529, 6.65], [5.722, 8.093, 10.215], [8.999, 10.402, 8.23], [2.305, 1.253, 7.569], [3.929, 5.768, 13.064], [0.942, 1.291, 5.223], [7.701, 0.554, 7.527], [5.988, 5.991, 8.521], [3.509, 1.893, 8.475], [7.363, 10.227, 11.165], [7.737, 7.599, 11.714], [3.51, 4.951, 11.684], [0.524, 9.231, 5.352], [6.629, 8.765, 11.41], [4.136, 9.676, 13.162], [0.245, 3.771, 12.941], [8.339, 3.732, 8.298], [0.758, 5.313, 12.64], [3.242, 3.494, 8.485], [4.696, 9.592, 7.041], [5.389, 7.23, 6.272], [7.774, 2.646, 5.922], [4.857, 0.524, 6.34], [4.173, 8.086, 6.949], [8.159, 5.19, 10.528], [3.883, 7.493, 8.443], [3.593, 0.827, 5.356], [8.53, 3.718, 9.908], [3.464, 7.096, 15.404], [8.857, 6.552, 11.142], [1.544, 5.079, 7.31], [6.196, 0.616, 5.442], [2.426, 9.7, 9.791], [3.807, 3.325, 11.846], [9.766, 7.325, 10.046], [0.556, 6.672, 5.584], [9.289, 0.494, 9.685], [1.904, 5.096, 11.487], [10.387, 0.167, 5.709], [2.803, 8.039, 6.088], [2.924, 4.26, 7.08], [8.368, 0.998, 10.918], [10.269, 0.291, 7.32], [5.505, 1.914, 21.025], [5.464, 8.82, 21.142], [6.564, 3.637, 22.484], [10.196, 9.023, 13.08], [2.289, 5.383, 23.461], [5.505, 5.372, 21.015], [10.535, 1.625, 19.427], [1.852, 5.647, 19.728], [5.646, 2.115, 18.823], [3.988, 7.048, 17.478], [9.682, 1.152, 15.382], [3.941, 3.179, 19.525], [9.974, 0.134, 23.239], [7.917, 1.918, 19.812], [8.966, 0.152, 21.478], [6.562, 0.136, 22.491], [8.76, 1.884, 23.585], [3.619, 7.135, 23.422], [7.452, 5.389, 21.866], [6.758, 3.678, 18.356], [4.807, 1.373, 17.21], [2.29, 8.88, 23.464], [4.527, 7.1, 21.554], [7.453, 1.886, 21.866], [2.071, 2.126, 19.711], [8.758, 5.379, 23.581], [9.798, 3.516, 17.479], [8.162, 7.373, 17.902], [2.835, 0.226, 19.875], [3.364, 7.163, 19.596], [9.976, 3.635, 23.226], [5.725, 7.177, 18.75], [6.634, 9.06, 18.327], [3.615, 0.133, 23.412], [0.538, 1.877, 22.522], [7.681, 2.316, 15.48], [7.453, 8.887, 21.869], [8.957, 3.614, 21.494], [3.015, 5.329, 21.521], [8.758, 8.881, 23.592], [0.537, 5.382, 22.525], [0.536, 8.88, 22.534], [6.562, 7.136, 22.493], [1.25, 3.63, 24.298], [4.539, 3.661, 21.603], [4.522, 0.062, 21.435], [0.557, 4.845, 16.847], [9.388, 3.475, 19.416], [6.898, 5.662, 17.979], [8.13, 5.421, 19.818], [9.975, 7.135, 23.234], [9.428, 7.276, 19.487], [3.617, 3.636, 23.41], [8.938, 7.153, 21.504], [2.78, 8.954, 17.715], [3.018, 8.842, 21.559], [2.362, 1.245, 15.745], [10.549, 9.18, 19.126], [3.808, -0.135, 16.549], [7.982, 8.896, 19.939], [1.249, 0.135, 24.308], [9.159, 0.16, 19.36], [7.824, 5.422, 16.087], [0.58, 8.939, 15.225], [0.975, 3.835, 20.047], [2.288, 1.882, 23.459], [1.248, 7.129, 24.306], [0.912, 7.234, 20.352], [2.044, 8.872, 19.611], [2.332, 5.664, 17.722], [4.328, 10.113, 14.676], [2.997, 2.045, 21.602], [8.659, 6.184, 15.464], [9.44, 1.486, 12.077], [5.512, 5.152, 14.823], [5.181, 5.561, 16.907], [0.126, 8.975, 14.157], [5.227, 8.842, 16.833], [6.455, 2.841, 13.018], [8.026, -0.119, 17.776], [1.595, 3.335, 15.823], [2.127, 8.666, 10.229], [10.455, 5.712, 18.614], [2.011, 2.268, 16.401], [6.374, 8.017, 15.092], [2.078, 2.252, 17.686], [6.285, 1.702, 13.0], [6.637, 3.991, 13.046], [8.324, 7.132, 14.729], [9.938, 5.892, 15.578], [8.684, 1.734, 15.452], [5.657, 0.036, 19.34], [1.834, 7.633, 10.673]]}, "run_times": ["melt and quench of 2 cells with the learned potential PET-MAD, 64 runs (165 atoms): 2,186 to 5,695 s each on 4 vCPUs (AMD EPYC, Intel Xeon).", "r²SCAN relaxation, 126 runs (165 atoms): 220 to 1,682 s each on 16 vCPUs (AMD EPYC, Intel Xeon).", "HSE06 single point, 4 runs (165 atoms): 579 to 944 s each on 16 vCPUs (AMD EPYC, Intel Xeon)."]}